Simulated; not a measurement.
{"formula": "MgTi5Zn6", "space_group": "Immm", "property": "relaxed structure and formation energy", "method": {"name": "r²SCAN", "program": "dft", "known_error": "On alloys and other crystals with few anions or none in our tests, it missed measured formation enthalpies by 0.05 eV per atom and volumes by 1.5% on average. Its competing phases and elements may have used any of our builds. Put on one zero, their energies agreed within 0.13 meV per atom in nine of ten, but about one magnetic run in fifty ended in another state."}, "notes": ["A learned potential took the relaxation's first steps, and DFT finished it. No distortion of lower symmetry was looked for, except any that an order of spins or orbitals brings, so the crystal may be unstable against one.", "The hull is built from a list of measured and predicted phases of these elements, in the same method. Most of those were relaxed by a learned potential and then loosely by DFT, which in a few left the potential's cell as it was.", "In our tests the cohesive energies of 22 transition metals missed by 0.4 eV per atom on average, and a compound carries its elements' errors in proportion.", "The states at the Fermi level are averaged over about 0.1 eV.", "A label such as Ti1 counts that element's sites, in the structure's order.", "The formation energy is relative to hcp Mg, ω-Ti (lower in r²SCAN than its usual form) and hcp Zn.", "Our list of phases has no other structure of this formula, so none was compared.", "r²SCAN can give a metal moments that are too large, or that the real one lacks, and can choose the wrong order."], "caution": "Some of these results are doubtful; see the notes after them.", "values": {"formation_energy_eV_per_atom": -0.212, "energy_above_hull_meV_per_atom": 36, "cohesive_energy_eV_per_atom": 3.04, "band_gap_eV": 0.0, "states_at_fermi_level_per_eV_per_atom": 0.4, "unenhanced_sommerfeld_coefficient_mJ_per_K2_per_mol_of_atoms": 0.95, "density_g_per_cm3": 5.82, "volume_Å3_per_atom": 15.59, "magnetic_order": "antiferromagnetic", "kind_of_order_is_decided_in_this_method": true, "net_moment_μB_per_formula_unit": 0.0, "dimensions_of_bonding": 3, "is_polar": false, "nearest_neighbours_Å": {"Ti–Zn": 2.72, "Mg–Zn": 2.76}, "neighbours": {"Mg": "8 Zn (4 at 2.76 and 4 at 2.78 Å) and 4 Ti at 2.93 Å [cuboctahedron]", "Ti1": "8 Zn (4 at 2.79 and 4 at 2.80 Å) and 4 Ti at 2.83 Å [cuboctahedron]", "Ti2": "8 Zn (2 at 2.77, 4 at 2.78 and 2 at 2.80 Å) and 4 Ti (2 at 2.82 and 2 at 2.83 Å) [cuboctahedron]", "Ti3": "8 Zn (2 at 2.72, 4 at 2.76 and 2 at 2.85 Å), 2 Ti at 2.82 Å and 2 Mg at 2.93 Å [cuboctahedron]", "Zn1": "2 Mg at 2.76 Å, 6 Ti (2 at 2.77, 2 at 2.79 and 2 at 2.85 Å) and 4 Zn at 2.86 Å [cuboctahedron]", "Zn2": "7 Ti at 2.72 to 2.80 Å, 1 Mg at 2.78 Å and 4 Zn (2 at 2.85 and 2 at 2.86 Å) [cuboctahedron]"}, "lowest_mixture_of_other_formulas": [{"formula": "TiZn", "space_group": "P4/mmm", "share_of_atoms": 0.667, "formation_energy_eV_per_atom": -0.263, "structure_is_by_analogy": true}, {"formula": "TiZn2", "space_group": "P6_3/mmc", "share_of_atoms": 0.25, "formation_energy_eV_per_atom": -0.29, "structure_is_from": "the Materials Project"}, {"formula": "Mg", "share_of_atoms": 0.083}], "energy_above_that_mixture_meV_per_atom": 36}, "structure": {"cell": {"a": 4.027, "b": 7.626, "c": 12.185}, "sites": [["Mg", "2a", 0, 0, 0], ["Ti", "2d", 0.5, 0, 0.5], ["Ti", "4i", 0, 0, 0.3367], ["Ti", "4j", 0.5, 0, 0.175], ["Zn", "4h", 0, 0.253, 0.5], ["Zn", "8l", 0, 0.248, 0.1671]], "relaxed_in": "r²SCAN", "before_relaxation": {"source": "a calculated one from the Alexandria database", "space_group": "Immm", "cell": {"a": 4.4, "b": 6.477, "c": 13.295}, "sites": [["Mg", "2a", 0, 0, 0], ["Ti", "2d", 0.5, 0, 0.5], ["Ti", "4i", 0, 0, 0.334], ["Ti", "4j", 0.5, 0, 0.1664], ["Zn", "4h", 0, 0.2518, 0.5], ["Zn", "8l", 0, 0.249, 0.1677]]}}, "notes_on_the_results": {"notes": ["The crystal's relaxation moved far from the starting structure."]}, "run_times": {"relaxation_and_ground_state": ["The learned potential PET-MAD, first guess at the structure, which DFT may not use (12 atoms): 12 s on 4 vCPUs (Intel Xeon).", "r²SCAN single point, 18 runs (12 atoms): from 14 s (200 k-points, light settings) to 78 s (200 k-points, spin-polarised, light settings) on 4 vCPUs (AMD EPYC), summing to 10 min.", "r²SCAN single point, 22 runs (spin-polarised): from 7 s (24 atoms, 100 k-points, light settings) to 1.7 min (24 atoms, 96 k-points, light settings) on 16 vCPUs, summing to 9.6 min.", "r²SCAN relaxation, 7 runs (spin-polarised): from 19 s (12 atoms, 192 k-points, 4 steps) to 68 s (24 atoms, 96 k-points, 10 steps) on 16 vCPUs, summing to 4.7 min.", "r²SCAN single point (24 atoms, 96 k-points, spin-polarised, light settings): 83 s on 16 vCPUs (AMD EPYC).", "r²SCAN single point with band energies (24 atoms, 240 k-points, bands at 140 k-points, spin-polarised): 66 s on 16 vCPUs (AMD EPYC).", "Together these used 5.2 vCPU-hours."]}}